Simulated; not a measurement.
{"formula": "CsK2UF8", "space_group": "I4/mmm", "property": "electric field gradients and quadrupole couplings", "method": {"name": "r²SCAN+U (U = 1 eV on uranium)", "program": "dft", "known_error": "In our tests on 74 crystals, none a known magnet or with a U, 83 quadrupole couplings lay typically 10% from the measured ones, but small ones can be far off, and in four salts with nearly degenerate d orbitals Fe's Mössbauer splittings were mostly 1.6 to 3 times too large."}, "notes": ["The gradients are for atoms at rest. Vzz is the tensor's principal value of largest size. A coupling is the size of eQVzz/h, for the isotope's tabulated quadrupole moment Q (Stone, IAEA, INDC(NDS)-0833, 2021).", "Spin–orbit coupling is left out, which can move the gradients at and beside U. In our tests it moved some heavy elements' by next to nothing, and Bi's in Bi₂Se₃ by over half.", "The gradients are those of the magnetic state, whose order, uneven filling of the orbitals or slight distortion can give a site a gradient or an asymmetry that the structure's symmetry forbids. Where it makes a site's atoms differ, the largest is given. An NQR line leaves out the hyperfine field of that order, which would split it.", "The remaining notes are on the crystal's structure and ground state.", "The ground state's moments on uranium are the spins alone, without the orbital moments that spin–orbit coupling brings. The real moments on uranium, and their order, may be quite different, or they may vanish.", "In our tests on UO₂, CeO₂ and CeF₃, the gap in r²SCAN+U was about 1 to 3 eV too narrow (against the measured gaps in Chen and Kaltsoyannis, J. Phys. Chem. C 126, 11426, 2022; Lukens et al., Chemical Science, 2023; and Itoh et al., Journal of Luminescence, 2009).", "With spin–orbit coupling a gap in r²SCAN+U is usually too narrow, so it needn't be nearer the real one than the gap without.", "r²SCAN+U can choose the wrong magnetic order, or give one to a crystal that really has none."], "caution": "The crystal's structure or ground state is in some doubt; see the notes after the results.", "values": {"sites": {"Cs": {"Vzz_1e21_V_per_m2": 11.5, "asymmetry": 0.0, "isotope": "133Cs", "quadrupole_coupling_size_MHz": 0.952, "highest_NQR_line_MHz": 0.204}, "K": {"Vzz_1e21_V_per_m2": 0.65, "asymmetry": 0.0, "Vzz_axis": "along c", "isotope": "39K", "quadrupole_coupling_size_MHz": 0.949, "highest_NQR_line_MHz": 0.475}, "U": {"Vzz_1e21_V_per_m2": null}, "F": {"Vzz_1e21_V_per_m2": 5.82, "asymmetry": 0.06}}}, "structure": {"cell": {"a": 6.329, "c": 11.152}, "sites": [["Cs", "2a", 0, 0, 0], ["K", "4d", 0, 0.5, 0.25], ["U", "2b", 0, 0, 0.5], ["F", "16m", 0.2004, 0.2004, 0.3855]], "relaxed_in": "r²SCAN+U (U = 1 eV on uranium)", "starting_structure": "a calculated one, made by putting other elements into a structure from the Materials Project or the Crystallography Open Database and relaxing it with the learned potential PET-OMat"}, "ground_state": {"method": "r²SCAN+U", "program": "dft", "energy_above_hull_meV_per_atom": 10, "magnetic_order": "ferromagnetic", "kind_of_order_is_decided_in_this_method": false}, "notes_on_the_results": {"notes": ["In 10²¹ V/m², Vzz comes out as −1.01 (asymmetry 0.00) at U. That isn't given as a value, since the f shell may be partly filled, and this calculation can't be relied on for which of its orbitals are filled.", "The remaining notes are on the crystal's structure and ground state.", "The magnetic order is undecided, since the lowest states are too close to rank with confidence.", "The electrons with a U may settle in several states, and this is the lowest that a search found in this cell."]}, "run_times": {"this_property": ["r²SCAN+U single point with electric field gradients (12 atoms, 6×6×6 k-mesh, spin-polarised): 76 s on 4 vCPUs (Intel Xeon)."]}}